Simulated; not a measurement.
{"formula": "TaWO4", "space_group": "Cmmm", "property": "a calculation that gave no result", "of": {"calculation": "magnetocrystalline anisotropy", "settings": {"functional": "r2SCAN", "self-consistent": false}}, "method": {"name": "magnetocrystalline anisotropy, for the crystal as relaxed in r²SCAN+U (U = 3 eV on W)", "program": "dft"}, "notes": ["The remaining notes are on the crystal's structure and ground state.", "The gap in r²SCAN+U may be too narrow, but a U on Mo or W can also open a gap in a crystal that is really a metal.", "The magnetic orders were compared without spin–orbit coupling, which is strong on W, and can change which is lowest.", "r²SCAN+U can choose the wrong magnetic order, or give one to a crystal that really has none."], "caution": "The crystal's structure or ground state is in some doubt; see the notes after the results.", "structure": {"cell": {"a": 6.777, "b": 6.823, "c": 3.116}, "sites": [["Ta", "2a", 0, 0, 0], ["W", "2c", 0.5, 0, 0.5], ["O", "4g", 0.2887, 0, 0], ["O", "4j", 0, 0.1869, 0.5]], "relaxed_in": "r²SCAN+U (U = 3 eV on W)", "starting_structure": "a calculated one from the Alexandria database"}, "ground_state": {"method": "r²SCAN+U", "program": "dft", "energy_above_hull_meV_per_atom": 76, "magnetic_order": "antiferromagnetic"}, "notes_on_the_results": {"notes": ["The anisotropy is not settled, since r²SCAN loses the gap that the crystal has in its ground state. The finest k-mesh has 256 points, with a smearing of 0.1 eV.", "The remaining notes are on the crystal's structure and ground state.", "Two compounds that might be among its lowest competing phases, W₈O₂₁ (from the Materials Project, space group Pbam, with 116 atoms in its primitive cell) and W₂₅O₇₃ (from the Materials Project, space group P2/c, with 196 atoms in its primitive cell), went uncalculated, so the energy above the hull may be too low.", "The lowest calculated mixture of competing phases rests on the fitted energy of W, with which that metal's compounds are usually off by 0.1 eV for each of its atoms, and seldom by over 0.3. Alloys and other metal-rich compounds of W are left out in r²SCAN+U, and one of them might lower the mixture.", "A U works against bonds between atoms of Mo or W, and favours moments in their place: in our tests with r²SCAN, it removed the pairs of MoO₂'s measured structure, and took the real La₂Mo₂O₇ from 9 to 67 meV per atom above the hull. Here such atoms have moments and lie near enough to bond, so those moments, the structure and any gap may be false, and the crystal may seem more stable than it is."]}, "run_times": {"this_calculation": ["r²SCAN single point with force-theorem magnetic anisotropy, stopped by an error (12 atoms, 108 k-points, spin-polarised): 25 s on 16 vCPUs (AMD EPYC).", "r²SCAN single point, 2 runs (12 atoms, spin-polarised): 12 s (108 k-points) and 23 s (256 k-points) on 4 vCPUs (AMD EPYC).", "pymatgen, Ewald sums of magnetic dipoles: 2 s on 4 vCPUs (AMD EPYC).", "Together these used 9.1 vCPU-minutes."]}}